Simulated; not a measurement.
{"material": "Ni₃Sn₄ on O-terminated diamond(001)", "family": "contacts to diamond", "design": {"semiconductor": "diamond", "face": "(001)", "contact": "Ni3Sn4", "termination": "O"}, "name": "Ni₃Sn₄ on O-terminated diamond(001)", "semiconductor": "diamond", "semiconductor_face": "(001)", "contact": "Ni3Sn4", "contact_structure": "relaxed from COD 2106093", "contact_space_group": "C2/m", "spin": "none, so any magnetic order is left out", "terminating_element": "O", "segregated_element": null, "method": "Periodic cells of alternating semiconductor and contact, each with two interfaces and its own orientation of the contact, which takes the strain. The learned potential PET-MAD chose each cell's endings and arrangement. Our DFT code then relaxed all but the semiconductor's middle in r²SCAN (PAW, 480 eV). A barrier joins r²SCAN's Fermi level to the bulk's HSE06 band edges through the electrostatic potential in that middle, with spin–orbit coupling in the valence edge. It and the interface energy are means of the cell's two interfaces. The interface energy is against the bulk semiconductor and the strained contact, whose strain energy is the learned potential's, at the chemical potentials given, which are in the middle of any range that is left free, and against the pure element for any added atoms. That with no reservoir has each cell at the potentials that favour it least, of those that the two crystals allow. A relaxation has settled once its forces are under 0.12 eV/Å and the next step promises under 0.03 eV, or once they are under 0.35 eV/Å and two steps have gained under 0.03 eV.", "check_against_measurements": {"summary": "This method failed its comparison with measurements on such contacts. Against published hole barriers of 38 contacts on bare or terminated diamond, it was 0.62 eV off (root mean square), and 0.31 eV too high on average. The difference between two contacts or terminations was 0.66 eV off, which ties with the 0.67 eV of predicting none. Compounds and interface energies are unchecked. That comparison came before terminated faces were made to keep their order, and a rerun of most of those cases was no better. The calculated gap is 5.30 eV, against a measured 5.47 (as quoted by Baumann and Nemanich, Journal of Applied Physics 83, 2072, 1998). So these values are this method's, and aren't known to be a real contact's.", "properties": {}}, "notes": ["with one cell, the barrier is that of the arrangement found, and another search could give a different one", "the interface energy includes the added atoms' binding, against their own gas or crystal, so it can be negative", "every interface is clean and at 0 K; the search lets the outer 3 to 4 Å of each crystal mix, which for a reactive metal can take up most or all of the contact, as that may be only 11 Å thick", "the search is short and can miss the lowest arrangement, and the barriers have no image lowering or band bending", "the k-mesh is shifted to leave out the zone's centre, so states at a band's very edge aren't sampled; a negative barrier means that the Fermi level lies in the band, and its size is rough", "VASP supplied the band edges' small steps from the k-mesh to the true extrema, and the spin–orbit shift", "each face has one terminating atom for each of its outer atoms, and the search favoured arrangements that keep that layer on it under the contact"], "electron_barrier_eV": 3.92, "hole_barrier_eV": 1.37, "hse06_band_gap_eV": 5.3, "interface_energy_J_per_m2": -1.7, "interface_energy_with_no_reservoir_J_per_m2": -1.58, "values_are": "means over the cells", "cells_without_a_result": 0, "barrier_standard_error_eV": 0.52, "barrier_standard_error_is": "from the 0.52 eV by which such a contact's cells usually scatter", "chemical_potentials_against_the_elements_eV": {"C": 0.0, "Ni": -0.29, "Sn": -0.21}, "cells": [{"contact_face": "(100)", "contact_strains_percent": [-3.3, -6.9], "area_angstrom2": 38.0, "formula": "C132Ni16O12Sn24", "electron_barrier_eV": 3.92, "hole_barrier_eV": 1.37, "interface_energy_J_per_m2": -1.7, "rough_electron_barriers_at_the_semiconductors_upper_and_lower_faces_from_the_field_in_its_middle_eV": [3.55, 4.29], "k_mesh": [6, 4, 1], "largest_force_eV_per_angstrom": 0.285, "relaxation_settled": true, "thickest_mixed_layer_angstrom": 0.0, "contact_atoms": 40, "contact_atoms_over_3.6_angstrom_from_the_semiconductors": 37, "structure_from_the_learned_potential": {"lattice_angstrom": [[5.035, 0.0, 0.0], [0.0, 7.553, 0.0], [0.861, 3.766, 41.623]], "species": ["Sn", "Sn", "Ni", "Ni", "Ni", "Ni", "Sn", "Sn", "Sn", "Sn", "O", "O", "O", "O", "O", "O", "C", "C", "C", "C", "C", "C", "C", "C", "C", "C", "C", "C", "C", "C", "C", "C", "C", "C", "C", "C", "C", "C", "C", "C", "C", "C", "C", "C", "C", "C", "C", "C", "C", "C", "C", "C", "C", "C", "C", "C", "C", "C", "C", "C", "C", "C", "C", "C", "C", "C", "C", "C", "C", "C", "C", "C", "C", "C", "C", "C", "C", "C", "C", "C", "C", "C", "C", "C", "C", "C", "C", "C", "C", "C", "C", "C", "C", "C", "C", "C", "C", "C", "C", "C", "C", "C", "C", "C", "C", "C", "C", "C", "C", "C", "C", "C", "C", "C", "C", "C", "C", "C", "C", "C", "C", "C", "C", "C", "C", "C", "C", "C", "C", "C", "C", "C", "C", "C", "C", "C", "C", "C", "C", "C", "C", "C", "C", "C", "C", "C", "C", "C", "O", "O", "O", "O", "O", "O", "Sn", "Sn", "Sn", "Sn", "Ni", "Ni", "Ni", "Ni", "Sn", "Sn", "Sn", "Sn", "Ni", "Ni", "Sn", "Sn", "Sn", "Sn", "Ni", "Ni", "Ni", "Ni", "Sn", "Sn", "Sn", "Sn", "Ni", "Ni", "Sn", "Sn"], "cartesian_positions_angstrom": [[3.982, 3.106, -14.934], [3.982, 6.966, -14.935], [1.436, 3.099, -14.481], [1.436, 6.978, -14.485], [5.032, 5.037, -13.396], [5.017, 1.259, -13.147], [2.504, 5.04, -12.99], [2.496, 1.261, -12.91], [5.04, 3.238, -11.578], [5.038, 6.837, -11.575], [1.307, 3.702, -10.143], [3.732, 6.37, -10.135], [1.308, 6.371, -10.144], [3.734, 3.702, -10.137], [-0.002, 1.261, -9.682], [2.52, 1.262, -9.63], [0.85, 3.758, -8.875], [4.192, 6.314, -8.867], [0.851, 6.317, -8.874], [4.191, 3.757, -8.869], [3.765, 1.258, -8.825], [1.263, 1.262, -8.828], [1.18, 5.037, -8.049], [3.859, 5.035, -8.043], [1.221, -0.002, -7.994], [3.818, 2.518, -7.992], [1.22, 2.525, -7.992], [3.82, 0.0, -7.991], [2.519, 5.034, -7.215], [2.519, 7.525, -7.144], [2.518, 2.545, -7.144], [0.002, 2.494, -7.064], [0.004, 0.029, -7.065], [5.038, 5.038, -7.072], [2.519, 6.281, -6.259], [2.522, 3.79, -6.259], [2.52, 1.258, -6.245], [5.04, 3.778, -6.2], [0.001, 6.298, -6.202], [5.038, 1.261, -6.185], [3.771, 6.29, -5.342], [1.27, 3.784, -5.337], [1.266, 6.294, -5.343], [3.773, 3.782, -5.34], [1.269, 1.262, -5.332], [3.772, 1.262, -5.33], [1.264, 5.042, -4.448], [1.268, 0.002, -4.449], [3.774, 5.037, -4.449], [3.767, 2.522, -4.446], [3.768, -0.001, -4.45], [1.267, 2.52, -4.448], [2.518, 0.0, -3.561], [2.518, 2.518, -3.561], [2.518, 5.036, -3.561], [0.0, 0.0, -3.561], [0.0, 2.518, -3.561], [0.0, 5.036, -3.561], [2.518, 1.259, -2.67], [2.518, 3.777, -2.67], [2.518, 6.294, -2.67], [0.0, 1.259, -2.67], [0.0, 3.777, -2.67], [5.036, 6.294, -2.67], [3.777, 6.294, -1.78], [3.777, 1.259, -1.78], [3.777, 3.777, -1.78], [1.259, 6.294, -1.78], [1.259, 1.259, -1.78], [1.259, 3.777, -1.78], [3.777, 7.553, -0.89], [3.777, 2.518, -0.89], [3.777, 5.036, -0.89], [1.259, 7.553, -0.89], [1.259, 2.518, -0.89], [1.259, 5.036, -0.89], [0.0, 5.036, 0.0], [0.0, 0.0, 0.0], [0.0, 2.518, 0.0], [2.518, 5.036, 0.0], [2.518, 0.0, 0.0], [2.518, 2.518, 0.0], [0.0, 6.294, 0.89], [0.0, 1.259, 0.89], [0.0, 3.777, 0.89], [2.518, 6.294, 0.89], [2.518, 1.259, 0.89], [2.518, 3.777, 0.89], [1.259, 3.777, 1.78], [1.259, 6.294, 1.78], [1.259, 1.259, 1.78], [3.777, 3.777, 1.78], [3.777, 6.294, 1.78], [3.777, 1.259, 1.78], [1.259, 5.036, 2.67], [1.259, 7.553, 2.67], [1.259, 2.518, 2.67], [3.777, 5.036, 2.67], [3.777, 7.553, 2.67], [3.777, 2.518, 2.67], [2.518, 2.518, 3.561], [2.518, 5.036, 3.561], [2.518, 0.0, 3.561], [5.036, 2.518, 3.561], [5.036, 5.036, 3.561], [5.036, 0.0, 3.561], [2.518, 1.258, 4.445], [2.518, 6.295, 4.447], [2.515, 3.776, 4.447], [-0.005, 3.776, 4.449], [5.034, 6.294, 4.449], [0.002, 1.258, 4.448], [3.772, 1.259, 5.334], [1.266, 1.262, 5.335], [1.257, 3.78, 5.334], [1.261, 6.293, 5.336], [3.773, 6.294, 5.339], [3.77, 3.776, 5.339], [3.77, 2.515, 6.225], [1.263, 2.52, 6.224], [1.257, 5.036, 6.226], [1.265, 0.003, 6.222], [3.771, 0.002, 6.225], [3.768, 5.035, 6.226], [-0.001, 2.516, 7.094], [5.03, 5.038, 7.098], [5.036, 0.007, 7.098], [2.517, 2.528, 7.127], [2.513, 5.038, 7.127], [2.518, 7.543, 7.128], [5.032, 6.321, 7.969], [5.032, 3.755, 7.968], [-0.003, 1.263, 7.995], [2.516, 1.259, 8.002], [2.514, 3.81, 8.04], [2.516, 6.263, 8.043], [3.774, 1.261, 8.892], [3.814, 6.286, 8.899], [3.813, 3.785, 8.897], [1.257, 1.262, 8.894], [1.217, 3.782, 8.898], [1.216, 6.285, 8.9], [3.768, 2.535, 9.742], [3.767, 7.541, 9.739], [1.261, 2.531, 9.746], [1.262, 7.54, 9.739], [4.18, 5.035, 9.772], [0.837, 5.033, 9.767], [2.518, 2.551, 10.563], [-0.0, 2.564, 10.581], [2.517, 7.516, 10.564], [0.0, 7.516, 10.578], [3.719, 5.036, 11.037], [1.29, 5.034, 11.035], [5.016, 5.036, 12.556], [4.743, 1.255, 12.987], [2.461, 3.176, 14.099], [2.462, 6.883, 14.099], [4.986, 3.302, 14.45], [4.985, 6.76, 14.454], [3.533, 1.255, 15.613], [3.494, 5.03, 15.708], [0.983, 1.25, 16.044], [0.97, 5.029, 16.148], [3.69, 6.933, 17.376], [3.69, 3.129, 17.377], [2.277, 1.253, 18.249], [2.291, 5.03, 18.289], [0.897, 6.921, 19.196], [0.898, 3.139, 19.196], [3.619, 1.251, 20.387], [3.632, 5.028, 20.401], [1.112, 1.252, 20.958], [1.121, 5.029, 20.952], [4.708, 6.921, 21.828], [4.709, 3.135, 21.827], [2.198, 6.919, 22.388], [2.199, 3.137, 22.388], [-0.092, 1.252, 23.605], [-0.116, 5.028, 23.584], [3.539, 3.13, 24.508], [3.54, 6.925, 24.507], [2.135, 1.251, 25.46], [2.142, 5.029, 25.369]]}, "structure_relaxed_in_r2scan": {"lattice_angstrom": [[5.035, 0.0, 0.0], [0.0, 7.553, 0.0], [0.915, 3.765, 41.602]], "species": ["Sn", "Sn", "Ni", "Ni", "Ni", "Ni", "Sn", "Sn", "Sn", "Sn", "O", "O", "O", "O", "O", "O", "C", "C", "C", "C", "C", "C", "C", "C", "C", "C", "C", "C", "C", "C", "C", "C", "C", "C", "C", "C", "C", "C", "C", "C", "C", "C", "C", "C", "C", "C", "C", "C", "C", "C", "C", "C", "C", "C", "C", "C", "C", "C", "C", "C", "C", "C", "C", "C", "C", "C", "C", "C", "C", "C", "C", "C", "C", "C", "C", "C", "C", "C", "C", "C", "C", "C", "C", "C", "C", "C", "C", "C", "C", "C", "C", "C", "C", "C", "C", "C", "C", "C", "C", "C", "C", "C", "C", "C", "C", "C", "C", "C", "C", "C", "C", "C", "C", "C", "C", "C", "C", "C", "C", "C", "C", "C", "C", "C", "C", "C", "C", "C", "C", "C", "C", "C", "C", "C", "C", "C", "C", "C", "C", "C", "C", "C", "C", "C", "C", "C", "C", "C", "O", "O", "O", "O", "O", "O", "Sn", "Sn", "Sn", "Sn", "Ni", "Ni", "Ni", "Ni", "Sn", "Sn", "Sn", "Sn", "Ni", "Ni", "Sn", "Sn", "Sn", "Sn", "Ni", "Ni", "Ni", "Ni", "Sn", "Sn", "Sn", "Sn", "Ni", "Ni", "Sn", "Sn"], "cartesian_positions_angstrom": [[3.963, 3.13, -14.918], [3.963, 6.95, -14.919], [1.428, 3.122, -14.398], [1.429, 6.959, -14.399], [5.015, 5.04, -13.372], [5.009, 1.263, -13.182], [2.507, 5.04, -12.955], [2.502, 1.263, -12.916], [5.031, 3.209, -11.576], [5.031, 6.871, -11.574], [1.304, 3.705, -10.15], [3.728, 6.364, -10.145], [1.303, 6.364, -10.15], [3.726, 3.718, -10.147], [0.006, 1.258, -9.708], [2.527, 1.253, -9.645], [0.845, 3.756, -8.88], [4.186, 6.316, -8.879], [0.843, 6.312, -8.88], [4.186, 3.76, -8.88], [3.776, 1.258, -8.837], [1.272, 1.259, -8.838], [1.188, 5.034, -8.061], [3.857, 5.036, -8.055], [1.216, -0.005, -8.007], [3.822, 2.52, -8.006], [1.22, 2.522, -8.007], [3.82, -0.001, -8.002], [2.522, 5.035, -7.229], [2.516, 7.528, -7.152], [2.52, 2.546, -7.154], [0.003, 2.484, -7.07], [0.002, 0.035, -7.066], [5.041, 5.036, -7.079], [2.522, 6.278, -6.27], [2.518, 3.794, -6.272], [2.518, 1.261, -6.251], [5.035, 3.776, -6.212], [0.004, 6.295, -6.21], [5.038, 1.261, -6.186], [3.773, 6.29, -5.344], [1.266, 3.782, -5.349], [1.27, 6.291, -5.346], [3.769, 3.779, -5.348], [1.268, 1.258, -5.329], [3.77, 1.258, -5.332], [1.264, 5.035, -4.449], [1.269, -0.004, -4.447], [3.773, 5.033, -4.45], [3.768, 2.519, -4.449], [3.768, -0.002, -4.447], [1.269, 2.523, -4.45], [2.518, 0.0, -3.561], [2.518, 2.518, -3.561], [2.518, 5.036, -3.561], [0.0, 0.0, -3.561], [0.0, 2.518, -3.561], [0.0, 5.036, -3.561], [2.518, 1.259, -2.67], [2.518, 3.777, -2.67], [2.518, 6.294, -2.67], [0.0, 1.259, -2.67], [0.0, 3.777, -2.67], [5.036, 6.294, -2.67], [3.777, 6.294, -1.78], [3.777, 1.259, -1.78], [3.777, 3.777, -1.78], [1.259, 6.294, -1.78], [1.259, 1.259, -1.78], [1.259, 3.777, -1.78], [3.777, 7.553, -0.89], [3.777, 2.518, -0.89], [3.777, 5.036, -0.89], [1.259, 7.553, -0.89], [1.259, 2.518, -0.89], [1.259, 5.036, -0.89], [0.0, 5.036, 0.0], [0.0, 0.0, 0.0], [0.0, 2.518, 0.0], [2.518, 5.036, 0.0], [2.518, 0.0, 0.0], [2.518, 2.518, 0.0], [0.0, 6.294, 0.89], [0.0, 1.259, 0.89], [0.0, 3.777, 0.89], [2.518, 6.294, 0.89], [2.518, 1.259, 0.89], [2.518, 3.777, 0.89], [1.259, 3.777, 1.78], [1.259, 6.294, 1.78], [1.259, 1.259, 1.78], [3.777, 3.777, 1.78], [3.777, 6.294, 1.78], [3.777, 1.259, 1.78], [1.259, 5.036, 2.67], [1.259, 7.553, 2.67], [1.259, 2.518, 2.67], [3.777, 5.036, 2.67], [3.777, 7.553, 2.67], [3.777, 2.518, 2.67], [2.518, 2.518, 3.561], [2.518, 5.036, 3.561], [2.518, 0.0, 3.561], [5.036, 2.518, 3.561], [5.036, 5.036, 3.561], [5.036, 0.0, 3.561], [2.518, 1.259, 4.445], [2.518, 6.295, 4.447], [2.519, 3.776, 4.448], [0.006, 3.777, 4.448], [5.038, 6.294, 4.446], [-0.001, 1.259, 4.452], [3.768, 1.262, 5.339], [1.267, 1.258, 5.338], [1.265, 3.776, 5.341], [1.263, 6.298, 5.334], [3.776, 6.296, 5.332], [3.779, 3.777, 5.335], [3.771, 2.52, 6.233], [1.265, 2.514, 6.233], [1.264, 5.04, 6.229], [1.265, 0.001, 6.232], [3.772, 0.001, 6.229], [3.776, 5.038, 6.228], [0.0, 2.507, 7.108], [5.038, 5.036, 7.103], [5.036, 0.009, 7.103], [2.518, 2.523, 7.14], [2.52, 5.036, 7.133], [2.52, 7.545, 7.135], [5.038, 6.324, 7.974], [5.035, 3.75, 7.974], [0.002, 1.256, 8.014], [2.522, 1.255, 8.022], [2.519, 3.807, 8.046], [2.518, 6.267, 8.047], [3.783, 1.256, 8.921], [3.818, 6.28, 8.907], [3.816, 3.788, 8.908], [1.26, 1.255, 8.913], [1.222, 3.786, 8.905], [1.221, 6.284, 8.907], [3.777, 2.54, 9.758], [3.776, 7.526, 9.759], [1.266, 2.534, 9.75], [1.269, 7.533, 9.756], [4.196, 5.033, 9.78], [0.85, 5.035, 9.778], [2.519, 2.592, 10.565], [0.01, 2.565, 10.59], [2.522, 7.489, 10.577], [0.009, 7.5, 10.592], [3.75, 5.032, 11.043], [1.298, 5.036, 11.036], [5.05, 5.03, 12.602], [4.511, 1.253, 13.053], [2.369, 3.162, 14.156], [2.369, 6.897, 14.156], [4.909, 3.316, 14.548], [4.909, 6.744, 14.548], [3.436, 1.253, 15.692], [3.405, 5.029, 15.75], [0.892, 1.253, 16.08], [0.904, 5.03, 16.227], [3.66, 6.927, 17.425], [3.66, 3.132, 17.426], [2.24, 1.253, 18.276], [2.262, 5.029, 18.339], [0.867, 6.924, 19.214], [0.867, 3.135, 19.214], [3.607, 1.252, 20.416], [3.627, 5.029, 20.442], [1.101, 1.252, 20.974], [1.114, 5.029, 20.955], [4.702, 6.925, 21.901], [4.702, 3.133, 21.901], [2.195, 6.917, 22.416], [2.195, 3.141, 22.416], [-0.097, 1.252, 23.656], [-0.103, 5.029, 23.634], [3.544, 3.138, 24.542], [3.544, 6.92, 24.542], [2.14, 1.252, 25.477], [2.148, 5.029, 25.432]]}}], "notes_on_the_results": {"notes": ["the search could add or remove atoms at the chemical potentials given, as if from a reservoir, and the interface energy includes what that gained; had the two crystals been their only source, with pure elements left over, the same cells would give −1.58 J/m², or less if those elements reacted in turn"]}, "run_times": ["structure search with the learned potential PET-MAD (184 atoms): 1,392 s on 16 vCPUs (AMD EPYC).", "r²SCAN relaxation in our DFT code (184 atoms): 420 s on 16 vCPUs (Intel Xeon).", "r²SCAN single point in our DFT code (184 atoms): 881 s on 16 vCPUs (Intel Xeon)."]}